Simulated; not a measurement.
{"formula": "BaAs2O6", "space_group": "C2/c", "property": "point defect", "of": {"defect": "interstitial O"}, "method": {"name": "DD-RSH-CAM supercell at one k-point, with the atoms held where r²SCAN left them after a search in PBEsol, and corrected for its size", "program": "VASP 6.6.1, with our DFT code for the band gap and the permittivities, and pydefect 0.10.1 for the correction", "known_error": "This sort of defect wasn't checked systematically, but donors' levels deeper than 0.1 eV were 0.4 eV from measured ones on average, and anion vacancies' 0.2 eV."}, "notes": ["Charges from +2 to −2 were calculated, in a supercell of 72 atoms whose images lie 9.8 Å apart. There, at one mean-value k-point, away from Γ, VASP relaxed 16 defect structures with PBEsol, and then, with r²SCAN, the best at each charge that the defect held. A relaxation stops, often at its first step in the second functional, once it is predicted to gain under 4 meV more in the first or 8 meV in the second, and that gain is counted. One that runs out of steps may have up to 50 meV left. The size correction (after Kumagai and Oba) uses a static permittivity of 9.1 to 10.0 by axis.", "Each charge's spin was chosen at a k-point that splits degenerate levels, and in PBEsol unless another came close there, so a higher one may be the true one. Only its likeliest places were calculated, so a lower one may have been missed. Only the nearest neighbours are listed, so longer bonds may be left out.", "The remaining notes are on the crystal's structure and ground state.", "A real form can lie above another if it is made at high pressure or temperature. DFT can also misrank two forms, as r²SCAN puts rutile above anatase, and hcp Co above bcc.", "The gap in r²SCAN is typically 20 to 30% too narrow, by our tests."], "caution": "Some of these results are doubtful; see the notes after them.", "values": {"host_band_gap_eV": 7.16, "stable_charges": [2, 1, 0, -2], "transition_levels": [{"charges": "+2/+1", "above_valence_band_eV": 1.55, "below_conduction_band_eV": 5.6}, {"charges": "+1/0", "above_valence_band_eV": 3.25, "below_conduction_band_eV": 3.91}, {"charges": "0/-2", "above_valence_band_eV": 3.92, "below_conduction_band_eV": 3.23}]}, "structure": {"cell": {"a": 7.358, "b": 17.848, "c": 4.991, "beta": 128.47}, "sites": [["Ba", "4e", 0, 0.1442, 0.25], ["As", "4e", 0, 0.5344, 0.25], ["As", "4e", 0, 0.6878, 0.25], ["O", "8f", 0.1443, 0.2678, 0.6459], ["O", "8f", 0.1776, 0.4695, 0.6059], ["O", "8f", 0.1834, 0.3844, 0.0374]], "relaxed_in": "r²SCAN", "starting_structure": "a calculated one from the Materials Project"}, "ground_state": {"method": "r²SCAN", "program": "our DFT code", "energy_above_hull_meV_per_atom": 10, "magnetic_order": "none"}, "notes_on_the_results": {"notes": ["VASP then ran DD-RSH-CAM on five of the defect's structures and on the perfect cell, with the atoms held. Those are the states that were stable in r²SCAN or might become so, and the hybrid hasn't tested any other charge. The valence-band top is the perfect cell's highest level, moved by r²SCAN's step from its k-point to the true top, and the gap of 7.2 eV is DD-RSH-CAM's by our DFT code. DD-RSH-CAM's share of exact exchange falls from 100% at short range to 32% at long range, which is the inverse of the crystal's electronic permittivity, and is half way between at 0.3 Å.", "As the Fermi level rises through the gap, the defect's charge goes from +2 to +1, then 0, then −2. (+2/+1) lies 1.55 eV above the valence-band top and 5.60 eV below the conduction-band bottom. (+1/0) lies 3.25 eV above the valence-band top and 3.91 eV below the conduction-band bottom. (0/−2) lies 3.92 eV above the valence-band top and 3.23 eV below the conduction-band bottom. It takes more than one electron at once (negative U), and there the charge −1 lies 0.13 eV higher.", "Counting from the valence-band top, the study from r²SCAN's energies, in HSE06's gap of 5.0 eV, has (+2/+1) at 0.56 eV; (+1/0) at 1.54 eV; (0/−1) at 2.36 eV; (−1/−2) at 2.48 eV. That puts (+2/+1) 4.44 eV, (+1/0) 3.46 eV, (0/−1) 2.64 eV and (−1/−2) 2.52 eV below HSE06's conduction-band bottom.", "At a charge of −2, it has 2 As at 1.80 to 1.88 Å, and one O atom has moved 1.2 Å away from it. At a charge of 0, it has 1 O at 1.46 Å, and one O atom has moved 0.7 Å away from it. At a charge of +1, with one unpaired electron and 77% of the atoms' spin on one O, it has 1 O at 1.37 Å. At a charge of +2, it has 2 O at 1.46 Å.", "At a charge of 0, DD-RSH-CAM leaves a force of 2.1 eV/Å, net of any in the perfect cell, on an atom, so that state might gain up to some tenths of an eV by relaxing.", "At a charge of +2 and 0 at least one starting structure didn't settle, or rearranged the whole cell, and is left out.", "In the study in r²SCAN, the last hole at a charge of +2 is bound hardly more deeply, if at all, than one that traps itself in the perfect crystal, which gains 0.88 eV with its self-interaction avoided. So it may belong or pass to the host, and that charge may not be stable. In our tests on nine oxides of Zn, Cd or main-group metals, DD-RSH-CAM's gap was always wider than the measured one, by 0.7 eV on average. So this gap may be too wide, and levels may lie nearer one edge or both than is given.", "The remaining notes are on the crystal's structure and ground state.", "The crystal lies 10 meV per atom above another structure of this formula, one built by analogy with a form of SrAs₂O₆, in space group P6_3/mcm."]}, "run_times": {"this_property": ["Our DFT code, r²SCAN DFPT permittivity and Born charges with their ground state (18 atoms, 36 k-points, further k-points of its own for the field's response): 17 s on 16 vCPUs (AMD EPYC).", "Our DFT code, RPA@r²SCAN dielectric matrix at one q-point with its ground state (18 atoms, 3 k-points, 1,070 empty bands, 150 eV screening cutoff): 24 s on 16 vCPUs (AMD EPYC).", "Our DFT code, DD-RSH-CAM single point (18 atoms, 24 k-points): 54 s on 16 vCPUs (AMD EPYC).", "Our DFT code, r²SCAN single point (18 atoms, 36 k-points): 9 s on 4 vCPUs (AMD EPYC).", "Our DFT code, HSE06 single point (18 atoms, 24 k-points): 38 s on 16 vCPUs (AMD EPYC).", "Our DFT code, r²SCAN single point with band energies (18 atoms, 72 k-points, bands at 4 k-points): 16 s on 4 vCPUs (AMD EPYC).", "Our DFT code, r²SCAN DFPT Γ-point phonons, permittivity and Born charges with their ground state (18 atoms, 36 k-points, further k-points of its own for the field's response): 40 s on 16 vCPUs (AMD EPYC).", "pydefect, finite-size charge corrections, 19 runs: 2 to 3 s each on 4 vCPUs, summing to 40 s.", "Its runs, timed or not, include those on the perfect crystal, and the semilocal search for the defect's structures."]}}